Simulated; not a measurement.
{"formula": "Cs3PaPu3Se8", "space_group": "R-3m", "property": "electric field gradients and quadrupole couplings", "method": {"name": "r²SCAN+rVV10", "program": "dft", "known_error": "In our tests on 74 crystals, none a known magnet or with a U, 83 quadrupole couplings lay typically 10% from the measured ones, but small ones can be far off, and in four salts with nearly degenerate d orbitals Fe's Mössbauer splittings were mostly 1.6 to 3 times too large."}, "notes": ["The gradients are for atoms at rest. Vzz is the tensor's principal value of largest size. A coupling is the size of eQVzz/h, for the isotope's tabulated quadrupole moment Q (Stone, IAEA, INDC(NDS)-0833, 2021). A site's number counts its element's sites in the structure's order.", "Spin–orbit coupling is left out, which can move the gradients at and beside Pa and Pu. In our tests it moved some heavy elements' by next to nothing, and Bi's in Bi₂Se₃ by over half.", "The gradients are those of the magnetic state, whose order, uneven filling of the orbitals or slight distortion can give a site a gradient or an asymmetry that the structure's symmetry forbids. Where it makes a site's atoms differ, the largest is given. An NQR line leaves out the hyperfine field of that order, which would split it.", "The remaining notes are on the crystal's structure and ground state.", "Few compounds of Pa have been made, so a missing competing phase is likelier than usual.", "A partly filled 5f shell has several states in r²SCAN, and a calculation can end in one that is up to 0.1 eV per atom above the lowest, with another gap and another ranking of the magnetic orders.", "The ground state's moments on protactinium and plutonium are the spins alone, without the orbital moments that spin–orbit coupling brings. The real moments on protactinium and plutonium, and their order, may be quite different, or they may vanish.", "r²SCAN puts the filled 5f levels of protactinium and plutonium too high and the empty ones too low, so the real gap may be much wider than r²SCAN's.", "r²SCAN+rVV10 can choose the wrong magnetic order, or give one to a crystal that really has none."], "caution": "Some of these results are doubtful; see the notes after them.", "structure": {"cell": {"a": 8.561, "c": 25.21}, "sites": [["Cs", "9d", 0.5, 0, 0.5], ["Pa", "3a", 0, 0, 0], ["Pu", "9e", 0.5, 0, 0], ["Se", "6c", 0, 0, 0.2714], ["Se", "18h", 0.1626, 0.8374, 0.0616]], "relaxed_in": "r²SCAN+rVV10", "starting_structure": "a calculated one from the Alexandria database"}, "values": {"sites": {"Cs": {"Vzz_1e21_V_per_m2": -11.9, "asymmetry": 0.45, "Vzz_axis": "along c", "isotope": "133Cs", "quadrupole_coupling_size_MHz": 0.985, "highest_NQR_line_MHz": 0.207}, "Pa": {"Vzz_1e21_V_per_m2": null}, "Pu": {"Vzz_1e21_V_per_m2": null}, "Se1": {"Vzz_1e21_V_per_m2": 0.69, "asymmetry": 0.0}, "Se2": {"Vzz_1e21_V_per_m2": -1.45, "asymmetry": 0.83}}}, "ground_state": {"method": "r²SCAN+rVV10", "program": "dft", "energy_above_hull_meV_per_atom": 2, "magnetic_order": "ferromagnetic", "kind_of_order_is_decided_in_this_method": false}, "notes_on_the_results": {"notes": ["In 10²¹ V/m², Vzz comes out as +10.5 (asymmetry 0.00) at Pa and +15.4 (asymmetry 0.56) at Pu. That isn't given as a value, since the f shell may be partly filled, and this calculation can't be relied on for which of its orbitals are filled.", "Where the asymmetry is near 1, Vzz's sign and axis say little.", "The remaining notes are on the crystal's structure and ground state.", "The magnetic order is undecided, since the lowest states are too close to rank with confidence."]}, "run_times": {"this_property": ["r²SCAN+rVV10 single point with electric field gradients (15 atoms, 98 k-points, spin-polarised): 2.9 min on 16 vCPUs (Intel Xeon)."]}}